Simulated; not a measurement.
{"what": "One O atom of 25 eV hits a monolayer of MoS₂, along the normal, as an ion from a plasma would", "aimed_at": "a point 0.1 Å from the highest Mo atom", "series": "Other records change one of the energy, the projectile, the angle, the aim and the surface.", "method": "Born–Oppenheimer dynamics on r²SCAN forces from plane-wave PAW DFT in VASP, at a cutoff of 400 eV, with the PAW files S_GW, Mo_sv_GW and O_GW_new, the Γ point, Gaussian smearing of 0.08 eV and no dipole correction. Our script moved the atoms by velocity Verlet, with a varying time step. The slab was relaxed in r²SCAN, to forces of 0.01 eV/Å, and starts at rest, with no thermal or zero-point motion. The O arrives as a neutral atom with 25 eV far from the surface, and stands for an ion that has been neutralised on its way in. It starts spin-polarised, and the total spin is free to change. A lower spin is tried as it nears an atom, and is taken once it's the lower state, with the difference going into the projectile's motion. Atoms over 7.1 Å to the side of the first contact have a weak friction, which takes up what would have spread sideways, unless the projectile has touched them or they're off their sites. Spin-polarised states are tried as atoms come loose. They're also tried every 70 steps while a bond is broken. From 66 fs on, up to 32 more trials come every four steps while a recoil of B, C, N, O, S, Se, Mo or W that has been torn from its bonds has no moment, or has come back with a high spin (when a lower one is tried), and up to 20 of them every ten steps while a bond is broken and there's no spin. A torn recoil counts as loose. If a trial's state is lower, and the atom or group that gains the moment is loose, that gets the difference back as motion, having been pulled back by too high a state. Otherwise the difference is lost. Whatever comes clear of the slab is taken out of the cell, and its energy is corrected for the rest of its way by calculating it and the slab apart. The run ends 60 fs after the last atom had 1 eV or was on its way out, or at a limit of time or steps. It goes on for up to 510 fs after the hardest collision while a halogen, or a projectile heavier than He, is driven in and most of the energy is potential, since it may then rebound. This one first stopped at 252 fs, and was continued in case a displaced atom had been slow only at its turning point. If a bond has changed, or the slab has gained or lost an atom, it's then relaxed with its back held, which is a sudden quench. Any fall to another spin state that VASP made by itself, between trials, counts in the total's error.", "surface": "The sheet has the bulk crystal's lattice, and hangs free. For this impact it was repeated sideways, to 2.25 times the area. The cell is Mo₃₆S₇₂, over 314 Å², and 3.1 Å thick.", "known_errors": "This is one trajectory, and no yield or mean. The first collision changes smoothly with the aim and the energy, but what leaves and what damage stays can change wholly with a shift of a few tenths of an Å, as a real surface's vibrations would bring. The surface is undamaged, where one under a plasma is soon disordered. The electrons stay in their ground state, so an ion's neutralisation energy and any heating of the electrons are left out. Along the part of its path that lies no more than 1 Å outside the slab, Lindhard and Scharff's formula puts the projectile's loss to them at 1.4 eV (6% of its energy), which is only a rough guide for so slow an atom. A real atom needs spin–orbit coupling to change its total spin, and so may well keep it through a collision in which this one loses it. The usual cells' sizes and frictions were tested with the learned potential NEP89 and a ZBL repulsion, on 780 impacts of Ar at 25 to 75 eV on 13 surfaces, against cells of about 800 to 1,500 atoms, which for the amorphous ones were wider but no deeper. The projectile's fate was the same in 97%, and the energy that it kept differed by a mean 0.4% of the impact's. Where either cell lost an atom off its top, both lost as many in about 70%. The counts of broken bonds differed by 28% of their mean. The sheet has no substrate, which would stiffen it, and could catch or send back what passes through. This sort of impact hasn't been checked against measurements.", "depths": "Depths count down from the host's top, which is the highest atom of its own elements in the slab at rest, outside any loose molecule, and are negative above that. Bonds are judged by distance.", "first_atoms_near_the_line_of_flight_in_r²SCAN": [{"atom": "S", "depth_Å": 0.0, "off_the_line_by_Å": 1.77, "bonded_to": "3 Mo", "its_shortest_bond_Å": 2.4, "Bader_charge_e": -0.65}, {"atom": "S", "depth_Å": 0.0, "off_the_line_by_Å": 1.8, "bonded_to": "3 Mo", "its_shortest_bond_Å": 2.4, "Bader_charge_e": -0.65}, {"atom": "S", "depth_Å": 0.0, "off_the_line_by_Å": 1.93, "bonded_to": "3 Mo", "its_shortest_bond_Å": 2.4, "Bader_charge_e": -0.65}, {"atom": "Mo", "depth_Å": 1.56, "off_the_line_by_Å": 0.1, "bonded_to": "6 S", "its_shortest_bond_Å": 2.4, "Bader_charge_e": 1.29}], "outcome_in_r²SCAN": "The O is reflected, and keeps 7.10 eV (28.4% of its energy). Nothing else leaves within 699 fs. No bond is left broken or new.", "the_trajectory_in_r²SCAN": {"fs": 699, "steps": 278, "the_projectile's_greatest_depth_Å": 0.41, "its_closest_approaches_Å": {"Mo": 1.23, "S": 1.63}, "falls_to_a_lower_electronic_state": ["0.16 eV at 48 fs", "0.14 eV at 53 fs, of which 0.12 went back into motion", "0.05 eV at 84 fs, of which 0.05 went back into motion", "0.04 eV at 460 fs"], "what_came_clear": [{"what": "O", "through": "the top", "clear_after_fs": 84, "kinetic_energy_far_away_eV": 7.1, "degrees_from_the_normal": 53, "turned_by_degrees": 127, "cost_of_the_rest_of_its_way_when_taken_out_eV": 0.04}], "greatest_kinetic_energy_of_one_of_the_slab's_atoms_eV": {"S": {"in_the_trajectory": 3.15, "from_a_head-on_collision_of_two_free_atoms": 22.21}, "Mo": {"in_the_trajectory": 9.48, "from_a_head-on_collision_of_two_free_atoms": 12.25}}, "where_the_energy_is_at_the_end_eV": {"the_motion_of_all_that_left": 7.1, "the_motion_of_all_that_stayed": 6.79, "potential_energy": 7.32, "taken_up_by_friction": 2.94, "lost_in_changes_of_electronic_state": 0.18, "lost_by_the_total's_error": 0.66}, "some_steps": {"columns": ["fs", "the projectile's depth, Å", "its kinetic energy, eV", "its nearest atom, Å", "the slab's kinetic energy, eV", "the potential energy, eV"], "rows": [[0.5, -2.86, 25.08, "S 3.36", 0.0, -0.08], [4.1, -2.23, 25.11, "S 2.85", 0.0, -0.11], [7.8, -1.6, 24.87, "S 2.38", 0.0, 0.12], [11.4, -0.97, 24.04, "S 2.01", 0.01, 0.95], [15.2, -0.34, 22.43, "S 1.79", 0.08, 2.4], [20.3, 0.34, 4.71, "Mo 1.26", 1.88, 18.44], [21.2, 0.39, 1.8, "Mo 1.23", 3.28, 20.02], [28.3, -0.04, 11.27, "S 1.65", 11.93, 1.57], [39.1, -1.09, 11.13, "S 1.73", 8.75, 4.91], [50.5, -2.05, 8.9, "S 1.98", 7.98, 7.78], [69.8, -3.25, 7.34, "S 2.68", 5.41, 11.91], [83.3, -4.02, 7.14, "S 3.59", 4.35, 13.15], [126.2, null, null, null, 4.74, 12.74], [668.9, null, null, null, 5.69, 8.76]]}}, "the_hardest_collision": {"about": "The step with the greatest force on the projectile, before anything had left. Its potential energy counts from the slab at rest and the projectile far away, and is a single point in each method on r²SCAN's structures.", "fs": 21.2, "depth_Å": 0.39, "nearest_atom": "Mo", "distance_Å": 1.23, "r²SCAN_force_eV_per_Å": 73.7, "the_projectile's_kinetic_energy_eV": 1.8, "potential_energy_eV": {"r²SCAN": 20.02, "r²SCAN+rVV10": 19.91, "PBEsol": 18.64, "RPBE": 20.35}, "the_methods'_spread": "1.71 eV, which is 7% of the impact's energy"}, "starting_structure": {"about": "36 atoms at and beneath the first contact, relaxed in r²SCAN. All places are in Cartesian Å, with x and y from the aim, and z from the host's top. The line of flight crosses x = y = 0 at z = -1.56.", "cell": [[-19.039, 0.0, 0.0], [-9.52, -16.488, 0.0], [0.0, 0.0, 17.1]], "r²SCAN_gap_on_these_k-points_eV": 1.78, "atoms": ["S 1.49 -0.95 0.00", "S -0.09 1.80 0.00", "S -1.68 -0.95 0.00", "S 3.08 1.80 0.00", "S -0.09 -3.70 0.00", "S -3.27 1.80 0.00", "S 4.67 -0.95 0.00", "S 1.49 4.55 0.00", "S 3.08 -3.70 0.00", "S -1.68 4.55 0.00", "S -3.27 -3.70 0.00", "S -4.85 -0.95 0.00", "Mo -0.09 -0.03 -1.56", "Mo 3.08 -0.03 -1.56", "Mo 1.49 2.71 -1.56", "Mo 1.49 -2.78 -1.56", "Mo -1.68 2.71 -1.56", "Mo -1.68 -2.78 -1.56", "Mo -3.27 -0.03 -1.56", "Mo 4.67 2.71 -1.56", "Mo 4.67 -2.78 -1.56", "Mo -0.09 5.46 -1.56", "Mo -0.09 -5.53 -1.56", "Mo -4.85 2.71 -1.56", "S 1.49 -0.95 -3.11", "S -0.09 1.80 -3.11", "S -1.68 -0.95 -3.11", "S 3.08 1.80 -3.11", "S -0.09 -3.70 -3.11", "S -3.27 1.80 -3.11", "S 4.67 -0.95 -3.11", "S 1.49 4.55 -3.11", "S 3.08 -3.70 -3.11", "S -1.68 4.55 -3.11", "S -3.27 -3.70 -3.11", "S -4.85 -0.95 -3.11"]}, "run_times": ["r²SCAN relaxation in VASP (108 atoms): 1,553 s on 32 vCPUs (AMD EPYC).", "single points of a free atom or molecule in VASP, in several spin states (r²SCAN) (1 atoms): 85 s on 16 vCPUs (AMD EPYC).", "a leg of a r²SCAN trajectory in VASP, 19 runs (109 atoms): 3,828 to 11,272 s each on 32 vCPUs (AMD EPYC, Intel Xeon).", "single points in VASP (r²SCAN, r²SCAN+rVV10, PBEsol, RPBE), 2 runs (108 to 109 atoms): 1,070 to 1,236 s each on 32 vCPUs (Intel Xeon).", "single points of a free atom or molecule in VASP, in several spin states (r²SCAN, r²SCAN+rVV10, PBEsol, RPBE) (1 atoms): 234 s on 16 vCPUs (AMD EPYC).", "r²SCAN single point in VASP, with Bader's charges by critic2 (108 atoms): 309 s on 32 vCPUs (AMD EPYC)."]}